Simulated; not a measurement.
{"formula": "PuTeBr", "space_group": "Cmcm", "property": "relaxed structure and formation energy", "method": {"name": "r²SCAN+rVV10", "program": "dft", "known_error": "On compounds of Pa to Cm in our tests, with or without rVV10, it missed over 50 measured formation enthalpies by 0.07 to 0.08 eV per atom and 147 volumes by 2.2% on average."}, "notes": ["The values with spin–orbit coupling rest on a further run, with no atom moved and the spins started along c. All the others leave it out. With Pa to Cm we haven't tested the coupling's effect on the formation energy against measurement, and it can differ much between functionals and between programs.", "The hull is built from a list of measured and predicted phases of these elements, in the same method. Most of those were relaxed by a learned potential and then loosely by DFT, which in a few left the potential's cell as it was.", "In our tests the cohesive energies of Th to Cm missed by up to 1 eV per atom.", "The density takes Pu's mass number as 244.", "Our list of phases has no other structure of this formula, so none was compared.", "A partly filled 5f shell has several states in r²SCAN, and a calculation can end in one that is up to 0.1 eV per atom above the lowest, with another gap and another ranking of the magnetic orders.", "The moments on plutonium are the spins alone, without the orbital moment, which opposes the spin and is usually as large or larger. The real moments on plutonium, and their order, may be quite different, or they may vanish. With five 5f electrons plutonium's real moment is about 1 μB at most, and with six it is zero, so a larger spin here doesn't mean a larger real moment.", "Plutonium has no stable isotope, so this crystal is radioactive.", "r²SCAN+rVV10 can choose the wrong magnetic order, or give one to a crystal that really has none."], "structure": {"cell": {"a": 4.366, "b": 16.002, "c": 6.291}, "sites": [["Pu", "4c", 0, 0.1738, 0.25], ["Te", "4c", 0, 0.8156, 0.25], ["Br", "4c", 0, 0.5576, 0.25]], "relaxed_in": "r²SCAN+rVV10", "before_relaxation": {"source": "a calculated one from the Alexandria database", "space_group": "Cmcm", "cell": {"a": 4.324, "b": 18.394, "c": 6.137}, "sites": [["Pu", "4c", 0, 0.1795, 0.25], ["Te", "4c", 0, 0.8021, 0.25], ["Br", "4c", 0, 0.5765, 0.25]]}}, "values": {"formation_energy_eV_per_atom": -1.577, "energy_above_hull_meV_per_atom": 70, "cohesive_energy_eV_per_atom": 4.14, "band_gap_eV": 0.54, "gap_is_direct": false, "least_direct_gap_eV": 0.77, "density_g_per_cm3": 6.83, "volume_Å3_per_atom": 36.62, "magnetic_order": "antiferromagnetic", "kind_of_order_is_decided_in_this_method": true, "net_moment_μB_per_formula_unit": 0.0, "formation_energy_with_spin_orbit_eV_per_atom": -1.528, "band_gap_with_spin_orbit_eV": 0.47, "dimensions_of_bonding": 2, "is_polar": false, "nearest_neighbours_Å": {"Pu–Br": 2.87, "Pu–Te": 3.15}, "neighbours": {"Pu": "2 Br at 2.87 Å and 4 Te at 3.15 Å [PuBr₂Te₄ octahedron, angles 87 to 99°]", "Te": "4 Pu at 3.15 Å", "Br": "2 Pu at 2.87 Å (99° apart)"}, "lowest_mixture_of_other_formulas": [{"formula": "Pu2Te3", "space_group": "Pnma", "share_of_atoms": 0.556, "formation_energy_eV_per_atom": -1.416, "structure_is_by_analogy": true}, {"formula": "PuBr3", "space_group": "C2/m", "share_of_atoms": 0.444, "formation_energy_eV_per_atom": -1.936, "structure_is_from": "the Materials Project"}], "energy_above_that_mixture_meV_per_atom": 70}, "notes_on_the_results": {"notes": ["DFT reaches this structure both by itself and after a learned potential has taken the relaxation's first steps. No distortion of lower symmetry was looked for, except any that an order of spins or orbitals brings, so the crystal may be unstable against one.", "Through its 4 Te and 2 Br, Pu shares edges with 6 Pu, and corners with 2 Pu (Pu–Te–Pu 174°).", "The strongest bonds, judged by their lengths, form layers, and the shortest contact between those is Br–Br at 3.65 Å.", "The formation energy is relative to distorted δ-Pu (not its usual form, antiferromagnetic in r²SCAN+rVV10, unlike the real metal), trigonal Te and solid Br₂.", "Its gap is called direct or indirect in the zone of the magnetic cell, which is twice as large as the crystal's primitive cell and folds its bands. r²SCAN puts the filled 5f levels of plutonium too high and the empty ones too low, so the real gap may be much wider than r²SCAN's.", "Spin–orbit coupling changes the gap by at most a third, and on average narrows the direct gaps by under a third of the least one, so the bands are taken not to be inverted by it."]}, "run_times": {"relaxation_and_ground_state": ["The learned potential PET-OMat, first guess at the structure, which DFT may not use (6 atoms): 9 s on 4 vCPUs (Intel Xeon).", "r²SCAN+rVV10 single point, 7 runs (6 atoms, spin-polarised): from 38 s (36 k-points) to 1.7 min (200 k-points, light settings) on 4 vCPUs (Intel Xeon), summing to 8.2 min.", "r²SCAN+rVV10 single point, 13 runs (spin-polarised, light settings): from 10 s (6 atoms, 288 k-points) to 1.8 min (12 atoms, 120 k-points) on 16 vCPUs, summing to 9.2 min.", "r²SCAN+rVV10 relaxation, 7 runs (spin-polarised): from 23 s (6 atoms, 72 k-points, 4 steps) to 3.5 min (6 atoms, 162 k-points, 13 steps) on 16 vCPUs, summing to 13 min.", "r²SCAN+rVV10 single point with band energies, 3 runs (12 atoms, spin-polarised): from 54 s (24 k-points, bands at 14 k-points) to 1.9 min (100 k-points, bands at 85 k-points) on 16 vCPUs (Intel Xeon), summing to 4.5 min.", "r²SCAN+rVV10+SOC single point with band energies, 2 runs (12 atoms, 24 k-points): 9.6 min (bands at 14 k-points) and 26 min (with a search for the band edges over many further k-points) on 16 vCPUs (Intel Xeon).", "Together these used 17 vCPU-hours."]}}